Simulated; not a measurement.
{"material": "amorphous Si₅₁K₂₈B₁₆Li₅ oxide", "nominal_atomic_percent": {"B": 6.6, "K": 11.55, "Li": 2.06, "O": 58.76, "Si": 21.03}, "how_its_cells_were_made": "The learned potential PET-MAD-S 1.6 cooled 6 melts of about 100 atoms (starting temperature 3800 to 4300 K) at 100 to 120 K/ps, with its pressure corrected to DFT's, to 45% of their starting temperature, and then to 300 K in a few ps. VASP, in r²SCAN+rVV10 without spin, then relaxed each glass's atoms and volume at 0 K. Springs kept the hot anions from pairing. So fast a quench leaves more disorder than a real glass has, and the composition may really crystallise or unmix.", "caution": "Some of these results are doubtful; see the notes after them.", "cells": 6, "density": {"method": "The volume that VASP's r²SCAN+rVV10 gave after the learned potential's quench.", "known_error": "It was 4% from the measured density (root mean square) in 45 oxide glasses and dense films.", "caution": "Some of these results are doubtful; see the notes after them.", "g_per_cm3": 2.19, "notes_on_the_results": {"caution": ["In cells 1 and 2, 9.3 to 11% of the volume lies over 2.2 Å from any atom, where another cell of this glass has 2%. Such holes can put the density, the conductivity and the dielectric constants far under a dense film's."]}}, "thermal_conductivity": {"method": "Calculated by the harmonic theory of Allen and Feldman, in r²SCAN+rVV10 without spin, by our plane-wave PAW DFT code. That relaxed each cell's atoms again at its volume, to 0.003 eV/Å, and found its force constants by perturbation theory, at 500 eV and Γ. They were interpolated to 4×4×4 wavevectors, with the long-ranged forces of the Born charges. A mode's diffusivity sums its couplings to the others by the heat flux, and we gave that sum's delta function a Gaussian's standard deviation of 1.4 meV, which is four spacings of the lower half of the modes. The modes have Bose–Einstein statistics, and the structure is frozen at every temperature. Anharmonicity, the long free paths of sound waves, any electrons' heat and a film's interfaces are left out.", "known_error": "It usually reads low, and it failed its check on films. For about 55 bulk oxide glasses at room temperature, it gave a median 0.8 of the measured value, and 0.65 to 1.1 for eight in ten. About a quarter of those were measured as diffusivities, which we multiplied by our own heat capacities. For 19 oxide and nitride films the median was 0.8 too, but that range was 0.5 to 1.6, and it predicted the changes between one laboratory's films no better than assuming none. In–Zn and In–Ga–Zn oxides read 0.45 to 0.75, and no oxide of Hf or Zr could be checked. Other temperatures are nearly unchecked, and the cold values can be much lower still, as Si₃N₄'s was at 100 K.", "numerical_tests": "In tests on three to fourteen oxide cells each, other k-points, a higher cutoff or HSE06 moved the value at 300 K by under 2%. Twice the atoms moved Al₂O₃'s by 2%, and SiO₂'s by −1 ± 8%. VASP's force constants, with our own sum, agreed within 3% in two cells.", "cautions": ["Some of these results are doubtful; see the notes after them."], "at_300_k_w_per_m_k": 0.574, "its_standard_error_over_the_cells": 0.03, "by_cell_at_300_k_w_per_m_k": {"1": 0.486, "2": 0.526, "3": 0.558, "4": 0.557, "5": 0.706, "6": 0.61}, "thermal_diffusivity_at_300_k_mm2_per_s": 0.342, "by_temperature_w_per_m_k": {"100 K": 0.331, "150 K": 0.425, "200 K": 0.49, "250 K": 0.538, "300 K": 0.574, "400 K": 0.625, "500 K": 0.658, "600 K": 0.679}, "notes_on_the_results": {"cautions": ["In cells 2, 4 and 6, some interpolated modes away from Γ are imaginary, and are left out."]}}, "minimum_thermal_conductivity": {"method": "Cahill and Pohl's formula, for comparison, with the speeds of sound from Voigt's averages of VASP's r²SCAN+rVV10 elastic constants. For those a learned potential proposed how the ions follow a strain.", "known_error": "For about 75 oxides and nitrides, the value at 300 K was a median 1.0 times the measured one, and 0.7 to 1.6 for eight in ten. Such cells' Young's moduli average about a fifth under the measured ones, so the speeds are probably a tenth low.", "longitudinal_and_transverse_speeds_km_per_s": [4.2, 2.42], "at_300_k_w_per_m_k": 0.74, "at_high_temperature_w_per_m_k": 0.79}, "thermodynamics": {"method": "Our harmonic sums over the same r²SCAN+rVV10 modes of our DFT code, at constant volume.", "known_error": "They weren't checked against measurements. They leave out anharmonicity, expansion, the glass transition and the configurational entropy.", "heat_capacity_j_per_g_k": {"100 K": 0.343, "150 K": 0.482, "200 K": 0.594, "250 K": 0.688, "300 K": 0.766, "400 K": 0.885, "500 K": 0.967, "600 K": 1.02}, "vibrational_entropy_at_300_k_j_per_k_and_mole_of_atoms": 18.0, "zero_point_energy_mev_per_atom": 95.1}, "vibrations": {"method": "Our sums over the same harmonic r²SCAN+rVV10 modes and Allen–Feldman diffusivities of our DFT code, with the cells pooled. A participation ratio is 1 where all atoms share a mode's energy equally.", "known_error": "They weren't checked against measurements. In four cells of various glasses, VASP's wavenumbers agreed within about 5 cm⁻¹ (root mean square). So small a cell describes the lowest band poorly, and overstates a localised mode's participation ratio.", "columns": ["per cent of the modes", "their mean diffusivity in mm²/s", "per cent of the conductivity at 300 K", "their mean participation ratio at Γ", "per cent of the infrared intensity at Γ, by the Born charges of every cell"], "by_wavenumber_per_cm": {"0 to 100": [11.4, 0.553, 28.8, 0.23, 0.8], "100 to 200": [15.7, 0.414, 28.9, 0.3, 2.0], "200 to 300": [10.8, 0.311, 13.8, 0.38, 1.4], "300 to 400": [10.7, 0.286, 11.1, 0.39, 3.0], "400 to 500": [9.8, 0.275, 8.6, 0.4, 7.3], "500 to 600": [5.4, 0.165, 2.4, 0.27, 3.3], "600 to 700": [5.6, 0.174, 2.1, 0.23, 3.4], "700 to 800": [6.2, 0.161, 1.7, 0.22, 5.0], "800 to 900": [3.7, 0.078, 0.4, 0.14, 6.8], "900 to 1000": [5.1, 0.097, 0.5, 0.11, 16.1], "1000 to 1100": [6.7, 0.183, 0.9, 0.18, 25.6], "1100 to 1200": [5.6, 0.21, 0.7, 0.16, 12.2], "1200 to 1300": [0.7, 0.096, 0.0, 0.05, 1.6], "1300 to 1400": [1.2, 0.071, 0.0, 0.04, 5.4], "1400 to 1500": [0.9, 0.053, 0.0, 0.03, 4.0], "1500 to 1600": [0.3, 0.034, 0.0, 0.02, 1.4], "1600 to 1700": [0.1, 0.013, 0.0, 0.02, 0.2], "1900 to 2000": [0.1, 0.019, 0.0, 0.02, 0.3], "2000 to 2100": [0.1, 0.008, 0.0, 0.02, 0.2]}}, "dielectric_response": {"method": "Perturbation theory in r²SCAN+rVV10 by our DFT code, on a shifted 2×2×2 mesh, with the ions' part from the harmonic modes at Γ. One soft mode can dominate that part in a cell, so these are medians over every cell.", "known_error": "These weren't themselves checked against measurements. In 356 oxide cells both constants were a median 2% above those of a method in VASP, whose static constant erred by about 25% against measured oxides. That one was 1.6 to 1.8 times too high for five of nine films with much La or Zr, and only 0.4 to 0.6 of the four highest measured constants, those of Nb₂O₅, SrTa₂O₆, LaLuO₃ and a bismuth borate.", "electronic_dielectric_constant": 2.16, "static_dielectric_constant": 5.88, "mean_born_charges_e": {"B": 2.04, "K": 1.16, "Li": 1.0, "O": -1.56, "Si": 3.0}}, "notes_on_the_results": {"caution": ["In these cells, as last relaxed in r²SCAN+rVV10 by our DFT code, boron has only two neighbours within 2 Å at 2 of 39 sites. The learned potential's fast quench often leaves such atoms, which a real glass needn't have. In r²SCAN+rVV10, cells with them typically have a harmonic mode at 1,800 to 2,100 cm⁻¹, which cells without them lack."]}, "run_times": ["r²SCAN+rVV10 relaxation, perturbation theory with a field and Allen–Feldman sums in our DFT code, 6 runs (99 to 100 atoms): 455 to 1,039 s each on 16 vCPUs (AMD EPYC)."]}